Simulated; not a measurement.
{"formula": "GaPOS3", "space_group": "P1", "property": "second-order optical susceptibility", "method": {"name": "r²SCAN perturbation theory to third order, for the electrons at low frequency with the ions held", "program": "The DFT code, with our own scripts for the figures over directions", "known_error": "In our tests on 17 crystals with gaps over 1.5 eV in r²SCAN, a main entry was typically 15% from the one measured with infrared light and at worst 3 times it, in NaNO₂, and small entries were far rougher."}, "notes": ["The response has local fields but no excitons, and keeps r²SCAN's own gap, which is about 3.5 eV on its k-mesh, though a mesh can miss the band edges.", "d is half of χ⁽²⁾, in Voigt's notation with x along a and y in the plane of a and b. Symmetry, and Kleinman's at low frequency, gives the entries that aren't listed, and all change sign in the inverted crystal.", "A powder's d is Kurtz and Perry's root mean square over orientations, which ignores phase matching. The largest d is a size, without its sign.", "A direction in square brackets is a lattice vector's.", "The remaining notes are on the crystal's structure and ground state.", "The gap in r²SCAN is typically 20 to 30% too narrow, by our tests."], "structure": {"cell": {"a": 5.267, "b": 5.681, "c": 5.624, "alpha": 119.63, "beta": 115.01, "gamma": 91.4}, "sites": [["Ga", "1a", 0, 0, 0], ["P", "1a", 0.7671, 0.2409, 0.4839], ["O", "1a", 0.8597, 0.0136, 0.2656], ["S", "1a", 0.1234, 0.5986, 0.7836], ["S", "1a", 0.4222, 0.3528, 0.2632], ["S", "1a", 0.6344, 0.1056, 0.7001]], "relaxed_in": "r²SCAN", "starting_structure": "a calculated one from the Open Quantum Materials Database"}, "values": {"powder_d_pm_per_V": 13.8, "largest_d_with_pump_and_harmonic_polarised_alike_pm_per_V": 28.9, "light_polarised_for_that_d": "along [2 −1 2]", "d_pm_per_V": {"d14": 11.9, "d22": 10.9, "d23": 6.54, "d32": -6.38, "d12": -4.8, "d31": 4.74, "d13": -2.82, "d11": -2.15, "d16": 0.56, "d33": 0.46}, "refractive_indices_for_light_polarised": {"at θ = 52° from z and φ = 171° from x": 1.941, "at θ = 71° from z and φ = 65° from x": 2.14, "at θ = 44° from z and φ = −45° from x": 2.211}, "miller_ratio_pm_per_V": 0.347}, "ground_state": {"method": "r²SCAN", "program": "dft", "energy_above_hull_meV_per_atom": 61, "magnetic_order": "none"}, "notes_on_the_results": {"notes": ["Miller's ratio is the powder's d over the cube of the mean linear susceptibility. The run bounds its own numerical error at 0.03 pm/V in an entry of d."]}, "run_times": {"this_property": ["r²SCAN DFPT Raman tensors and χ⁽²⁾ with their ground state (6 atoms, 3×3×3 k-mesh, 150-point k-mesh for the density and further k-points of its own for the field's response): 34 s on 16 vCPUs (Intel Xeon)."]}}